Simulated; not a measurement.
{"material": "amorphous Zr₀.₉Ta₀.₁O₂.₀₅ on Si", "family": "amorphous insulators on silicon, germanium and other cubic channels", "design": {"channel": "Si", "host": "Zr", "guest": "Ta", "share": 0.1, "nitrogen": 0}, "what": "one cell of amorphous Zr₀.₉Ta₀.₁O₂.₀₅", "formula": "Ta4Zr31O72", "method": "Quenched from the melt with the learned potential PET-MAD, which also gave the vibrations, and relaxed with its cell in r²SCAN (our DFT code). The gap with vibrations is from one snapshot, so its difference from the gap at rest is noisy. A gap is at Γ. It passes over one filled level for every 20 anions, and up to as many empty ones that are spread over fewer than ten atoms. The optical permittivity is from r²SCAN in VASP.", "check_against_measurements": {"summary": "This method failed its check, against internal photoemission from one group on 12 channels and photoemission from seven groups on silicon. Between channels, a change in the insulator's conduction edge over the channel's valence edge was 0.68 eV off (root mean square), where 0.5 was allowed and predicting no change gives 0.70. A change of insulator was 0.69 eV off for electrons, against 0.64, and 0.87 for holes, against 0.92. Without silica, both were about twice as far off as predicting no change. Against internal photoemission, the conduction edges of insulators other than silica lay 0.5 eV too low on silicon, on average, and 0.5 eV too high on germanium. Barriers for holes were 0.7 eV too high on average, and Al₂O₃'s and HfO₂'s on silicon 0.9 to 2.3 eV too high. Nine of the alloy channels weren't compared, SiGe among them. The channel's gap, which the barrier for electrons subtracts, is unchecked, as are the density, the permittivity and the bonds.", "properties": {}}, "caveats": ["By our own rule, a cell is partly crystallised if its cations' strongest Bragg peak is over half a perfect crystal's. Glassy ones have 0.15 to 0.4 of it, and some lie between.", "The hybrid's gaps of these glasses can miss those of real films by about 2 eV either way. Silica's is 9.9 eV against a measured 8.9 (Afanas'ev and Stesmans, 2000)."], "quench_ps": 13.8, "partly_crystallised": false, "density_g_cm3": 5.141, "optical_permittivity_zz": 4.107, "gap_ev": {"r2scan": 3.865, "hse06": 4.931, "dielectric_dependent_pbe0": 5.636, "dielectric_dependent_pbe0_with_vibrations": 5.341}, "cations": {"Ta": {"anions_around": 6.0, "median_bond_angstrom": 1.994}, "Zr": {"anions_around": 6.355, "median_bond_angstrom": 2.115}}, "largest_force_left_ev_angstrom": 0.065, "structure_from_learned_potential": {"lattice_angstrom": [[11.512, 0.0, 0.0], [0.0, 11.512, 0.0], [0.0, 0.0, 11.512]], "sites_fractional": [["Zr", 0.1146, 0.1438, 0.6247], ["O", 0.0256, 0.012, 0.5438], ["O", 0.5593, 0.5157, 0.5453], ["Zr", 0.3043, 0.5167, 0.5716], ["O", 0.5778, 0.0274, 0.8995], ["O", 0.0152, 0.4647, 0.3299], ["O", 0.9365, 0.4001, 0.7518], ["O", 0.7876, 0.4795, 0.937], ["O", 0.8355, 0.6034, 0.4318], ["O", 0.6545, 0.3104, 0.854], ["O", 0.3019, 0.0732, 0.3442], ["O", 0.8962, 0.8429, 0.5412], ["O", 0.8672, 0.3269, 0.1492], ["O", 0.4591, 0.8549, 0.3998], ["Zr", 0.3738, 0.0126, 0.1774], ["Ta", 0.9683, 0.6305, 0.3377], ["Zr", 0.8154, 0.7927, 0.1547], ["O", 0.365, 0.423, 0.2102], ["Zr", 0.3068, 0.6244, 0.9787], ["Zr", 0.8613, 0.0008, 0.6266], ["O", 0.6912, 0.3519, 0.628], ["Zr", 0.7713, 0.7292, 0.5832], ["Zr", 0.5051, 0.7084, 0.7552], ["O", 0.6129, 0.5353, 0.3427], ["O", 0.2158, 0.1077, 0.1513], ["O", 0.6757, 0.7792, 0.4178], ["O", 0.9082, 0.9551, 0.8041], ["Zr", 0.5955, 0.0172, 0.6609], ["O", 0.274, 0.9563, 0.0001], ["O", 0.3988, 0.3634, 0.5939], ["O", 0.2755, 0.8628, 0.2171], ["O", 0.2838, 0.079, 0.6105], ["Zr", 0.5158, 0.1963, 0.9083], ["Zr", 0.8693, 0.558, 0.8034], ["O", 0.1887, 0.2869, 0.6994], ["Zr", 0.2649, 0.7163, 0.3569], ["O", 0.5914, 0.7259, 0.6066], ["O", 0.9486, 0.1636, 0.6949], ["O", 0.4693, 0.5989, 0.0412], ["Zr", 0.3491, 0.9771, 0.4775], ["Ta", 0.9341, 0.3195, 0.293], ["O", 0.3726, 0.7561, 0.8749], ["Ta", 0.2279, 0.1333, 0.9688], ["Zr", 0.5292, 0.6744, 0.4369], ["Zr", 0.6219, 0.9447, 0.3808], ["Zr", 0.8002, 0.2731, 0.7447], ["O", 0.1167, 0.2963, 0.2402], ["Zr", 0.7795, 0.8361, 0.8619], ["O", 0.9845, 0.8147, 0.0837], ["O", 0.3531, 0.1053, 0.8468], ["Zr", 0.5042, 0.5207, 0.2019], ["Zr", 0.1275, 0.4262, 0.8049], ["Zr", 0.6362, 0.0107, 0.0921], ["O", 0.1472, 0.1985, 0.4575], ["Zr", 0.1979, 0.4589, 0.2422], ["O", 0.7422, 0.1115, 0.711], ["O", 0.8614, 0.2255, 0.9143], ["O", 0.4284, 0.3314, 0.8226], ["O", 0.8122, 0.3462, 0.3954], ["O", 0.5113, 0.0399, 0.509], ["O", 0.0674, 0.0486, 0.0167], ["O", 0.414, 0.5651, 0.7092], ["O", 0.8609, 0.7242, 0.7453], ["O", 0.9642, 0.1628, 0.3211], ["O", 0.3942, 0.1543, 0.045], ["O", 0.2144, 0.8641, 0.4549], ["O", 0.5221, 0.164, 0.7172], ["O", 0.7274, 0.0117, 0.5074], ["O", 0.6093, 0.5612, 0.8123], ["Zr", 0.0379, 0.6395, 0.0528], ["O", 0.1598, 0.5134, 0.6579], ["O", 0.2481, 0.5255, 0.398], ["O", 0.4199, 0.6559, 0.286], ["O", 0.1714, 0.5203, 0.0794], ["O", 0.9095, 0.6168, 0.1767], ["O", 0.9206, 0.7944, 0.3097], ["O", 0.261, 0.5084, 0.8703], ["O", 0.7865, 0.5567, 0.6331], ["O", 0.6302, 0.4464, 0.0914], ["O", 0.6735, 0.6927, 0.141], ["O", 0.0246, 0.5635, 0.8895], ["O", 0.7264, 0.9327, 0.2323], ["O", 0.7237, 0.8854, 0.6939], ["O", 0.8236, 0.6934, 0.963], ["O", 0.4736, 0.8986, 0.7266], ["Zr", 0.542, 0.4302, 0.7137], ["Zr", 0.975, 0.0932, 0.8777], ["O", 0.1788, 0.7427, 0.0209], ["O", 0.3602, 0.6774, 0.5113], ["O", 0.0726, 0.7, 0.4482], ["O", 0.166, 0.2777, 0.9389], ["Zr", 0.7187, 0.4679, 0.4886], ["O", 0.4886, 0.9167, 0.0687], ["Zr", 0.0331, 0.8742, 0.4298], ["Zr", 0.7456, 0.3281, 0.021], ["Zr", 0.6581, 0.6058, 0.9912], ["Ta", 0.1354, 0.1383, 0.3052], ["O", 0.5353, 0.0439, 0.2468], ["O", 0.1347, 0.0889, 0.8106], ["O", 0.775, 0.9214, 0.0205], ["O", 0.6149, 0.7676, 0.8881], ["Zr", 0.3593, 0.2255, 0.6909], ["O", 0.6401, 0.1863, 0.0543], ["O", 0.0784, 0.9766, 0.2831], ["Zr", 0.1353, 0.9019, 0.1101], ["Zr", 0.4225, 0.9285, 0.8995], ["O", 0.1308, 0.6515, 0.2452]]}, "structure_after_r2scan": {"lattice_angstrom": [[11.549, 0.159, -0.096], [0.159, 11.562, 0.144], [-0.096, 0.144, 11.383]], "sites_fractional": [["Zr", 0.1136, 0.1423, 0.6256], ["O", 0.0244, 0.0122, 0.545], ["O", 0.5624, 0.5218, 0.548], ["Zr", 0.3005, 0.5246, 0.5742], ["O", 0.5756, 0.0256, 0.8954], ["O", 0.0232, 0.4657, 0.3305], ["O", 0.9352, 0.3974, 0.756], ["O", 0.7845, 0.4762, 0.9389], ["O", 0.8434, 0.6039, 0.4365], ["O", 0.6507, 0.3123, 0.8515], ["O", 0.3005, 0.0642, 0.3484], ["O", 0.8975, 0.8441, 0.5429], ["O", 0.8665, 0.3358, 0.1511], ["O", 0.4606, 0.8568, 0.3957], ["Zr", 0.3739, 0.0079, 0.1798], ["Ta", 0.9745, 0.6311, 0.3429], ["Zr", 0.8145, 0.7894, 0.156], ["O", 0.3711, 0.4197, 0.2201], ["Zr", 0.3049, 0.6241, 0.9736], ["Zr", 0.8607, 0.0015, 0.6256], ["O", 0.6916, 0.3533, 0.6261], ["Zr", 0.7726, 0.7309, 0.5824], ["Zr", 0.5028, 0.7099, 0.7521], ["O", 0.6179, 0.5363, 0.3441], ["O", 0.219, 0.1085, 0.1504], ["O", 0.677, 0.7777, 0.4164], ["O", 0.9074, 0.9516, 0.806], ["Zr", 0.5953, 0.0213, 0.6604], ["O", 0.2741, 0.9551, 0.9993], ["O", 0.3958, 0.3714, 0.5904], ["O", 0.2752, 0.8571, 0.2167], ["O", 0.2842, 0.0817, 0.6109], ["Zr", 0.5136, 0.1965, 0.9053], ["Zr", 0.8676, 0.5559, 0.8071], ["O", 0.1847, 0.2854, 0.696], ["Zr", 0.2644, 0.7197, 0.3534], ["O", 0.5927, 0.7301, 0.6067], ["O", 0.9466, 0.1623, 0.6953], ["O", 0.4673, 0.5983, 0.0419], ["Zr", 0.3505, 0.9688, 0.4895], ["Ta", 0.9407, 0.3227, 0.2936], ["O", 0.3711, 0.7589, 0.8709], ["Ta", 0.2285, 0.1314, 0.9667], ["Zr", 0.5299, 0.6767, 0.4369], ["Zr", 0.6215, 0.9454, 0.3797], ["Zr", 0.8004, 0.2721, 0.7451], ["O", 0.1211, 0.2961, 0.2405], ["Zr", 0.7789, 0.8341, 0.8614], ["O", 0.9829, 0.8148, 0.0819], ["O", 0.352, 0.1073, 0.8436], ["Zr", 0.505, 0.5186, 0.2049], ["Zr", 0.1254, 0.4246, 0.8053], ["Zr", 0.6331, 0.0088, 0.0896], ["O", 0.1441, 0.1967, 0.4563], ["Zr", 0.2033, 0.457, 0.2455], ["O", 0.7413, 0.1132, 0.7094], ["O", 0.8581, 0.2195, 0.9178], ["O", 0.4239, 0.3316, 0.8196], ["O", 0.8261, 0.3494, 0.4036], ["O", 0.5099, 0.039, 0.5061], ["O", 0.0682, 0.0479, 0.0198], ["O", 0.4121, 0.5676, 0.7117], ["O", 0.8611, 0.7228, 0.747], ["O", 0.9668, 0.163, 0.3129], ["O", 0.3957, 0.1478, 0.0438], ["O", 0.2146, 0.8652, 0.456], ["O", 0.5205, 0.1688, 0.713], ["O", 0.727, 0.0152, 0.5038], ["O", 0.6054, 0.562, 0.8141], ["Zr", 0.0377, 0.6413, 0.0542], ["O", 0.1554, 0.5142, 0.6573], ["O", 0.25, 0.5302, 0.399], ["O", 0.4199, 0.6539, 0.2872], ["O", 0.1773, 0.5223, 0.0825], ["O", 0.9117, 0.6192, 0.18], ["O", 0.9219, 0.7948, 0.3114], ["O", 0.2584, 0.5073, 0.8699], ["O", 0.7837, 0.5587, 0.6366], ["O", 0.6297, 0.4447, 0.0942], ["O", 0.6735, 0.6926, 0.1408], ["O", 0.0238, 0.5589, 0.8932], ["O", 0.7244, 0.9297, 0.2318], ["O", 0.7232, 0.8877, 0.6924], ["O", 0.823, 0.6886, 0.9651], ["O", 0.4686, 0.9034, 0.7194], ["Zr", 0.5421, 0.432, 0.7141], ["Zr", 0.9724, 0.0884, 0.8786], ["O", 0.1758, 0.7429, 0.0132], ["O", 0.3613, 0.6832, 0.5111], ["O", 0.0797, 0.701, 0.4508], ["O", 0.1659, 0.2774, 0.9363], ["Zr", 0.7241, 0.4702, 0.4885], ["O", 0.4884, 0.9138, 0.0695], ["Zr", 0.0335, 0.8757, 0.4314], ["Zr", 0.7424, 0.3258, 0.0229], ["Zr", 0.6572, 0.6051, 0.993], ["Ta", 0.1374, 0.1348, 0.3035], ["O", 0.5339, 0.0452, 0.2437], ["O", 0.1335, 0.0854, 0.8126], ["O", 0.7716, 0.9176, 0.0192], ["O", 0.613, 0.7685, 0.8858], ["Zr", 0.3569, 0.2306, 0.6843], ["O", 0.6394, 0.184, 0.0514], ["O", 0.0798, 0.9751, 0.2806], ["Zr", 0.1344, 0.8969, 0.1072], ["Zr", 0.4218, 0.9276, 0.8971], ["O", 0.1294, 0.6562, 0.2419]]}, "run_times": ["r²SCAN and HSE06 on the channel's crystal in our DFT code (8 atoms): 26 s on 16 vCPUs (Intel Xeon).", "melt, quench and vibrations of the glass with PET-MAD, 6 runs (107 atoms): 2,308 to 2,404 s each on 4 vCPUs (AMD EPYC).", "r²SCAN relaxation of the glass in our DFT code, 6 runs (107 atoms): 113 to 614 s each on 16 vCPUs (AMD EPYC, Intel Xeon).", "levels of the glass in our DFT code, once with HSE06 and twice with dielectric-dependent PBE0, 6 runs (107 atoms): 336 to 632 s each on 16 vCPUs (AMD EPYC, Intel Xeon).", "melt and quench of the insulator on the channel with PET-MAD, 10 runs (214 atoms): 553 to 1,282 s each on 16 vCPUs (AMD EPYC, Intel Xeon).", "r²SCAN relaxation of the stack in our DFT code, 10 runs (214 atoms): 84 to 175 s each on 16 vCPUs (AMD EPYC, Intel Xeon)."]}